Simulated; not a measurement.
{"material": "amorphous Al₅₀Y₂₈Sc₁₃La₉ oxide", "nominal_atomic_percent": {"Al": 20.0, "La": 3.6, "O": 60.0, "Sc": 5.2, "Y": 11.2}, "how_its_cells_were_made": "The learned potential PET-MAD-S 1.6 cooled 6 melts of about 100 atoms (starting temperature 3300 to 3900 K) at 73 to 85 K/ps, with its pressure corrected to DFT's, to 45% of their starting temperature, and then to 300 K in a few ps. VASP, in r²SCAN+rVV10 without spin, then relaxed each glass's atoms and volume at 0 K. Springs kept the hot anions from pairing. So fast a quench leaves more disorder than a real glass has, and the composition may really crystallise or unmix.", "cell": "Number 6 of 6. One cell's values scatter about the glass's.", "atoms_in_the_cell": {"Al": 20, "La": 4, "O": 60, "Sc": 5, "Y": 11}, "structure": {"method": "A learned potential's quench, last relaxed in r²SCAN+rVV10 by our DFT code.", "cubic_cell_side_angstrom": 10.784, "positions_angstrom": {"Al": [[0.04, 5.66, 3.11], [3.91, 7.86, 4.71], [6.11, 0.2, 7.52], [6.87, 2.39, 9.64], [3.43, 5.62, 1.83], [8.24, 3.48, 2.88], [0.1, 1.7, 4.32], [5.04, 3.0, 7.3], [8.75, 7.57, 7.53], [5.04, 7.7, 0.94], [4.91, 5.23, 10.01], [9.61, 6.87, 9.98], [8.68, 7.15, 4.34], [9.62, 1.87, 8.37], [1.86, 10.13, 4.81], [8.63, 0.57, 2.57], [3.2, 9.4, 7.1], [10.65, 0.48, 0.3], [6.7, 9.01, 3.21], [8.56, 2.65, 5.75]], "La": [[7.48, 9.9, 10.69], [5.71, 4.78, 4.27], [1.18, 8.48, 1.91], [0.42, 9.49, 8.64]], "O": [[8.87, 1.26, 6.87], [7.99, 8.75, 4.38], [9.52, 10.4, 1.35], [0.97, 0.76, 5.47], [9.62, 4.56, 2.5], [6.65, 10.78, 5.88], [8.72, 5.77, 0.2], [6.93, 9.85, 8.51], [3.69, 4.68, 0.31], [1.49, 10.53, 3.09], [6.31, 1.3, 0.05], [7.52, 6.11, 3.58], [0.34, 2.75, 8.07], [10.12, 3.06, 5.08], [5.06, 6.34, 2.21], [4.57, 2.18, 5.82], [9.45, 0.6, 4.12], [5.94, 6.57, 10.54], [7.47, 2.94, 4.39], [5.6, 4.58, 6.82], [0.95, 4.54, 10.1], [2.17, 3.81, 5.97], [1.65, 5.63, 2.34], [0.66, 5.43, 4.73], [4.07, 1.29, 2.63], [2.01, 0.76, 8.63], [9.64, 8.97, 6.8], [7.06, 7.09, 7.61], [2.22, 8.35, 4.24], [8.81, 2.17, 1.89], [5.08, 8.89, 3.86], [5.06, 9.11, 10.63], [6.06, 3.95, 9.74], [1.28, 2.53, 3.28], [9.52, 6.08, 8.39], [3.18, 7.32, 0.9], [6.99, 10.72, 2.81], [3.41, 10.53, 5.56], [9.85, 0.48, 9.5], [1.39, 10.3, 0.34], [9.28, 6.65, 5.91], [8.57, 2.87, 9.49], [3.52, 3.25, 8.23], [4.49, 10.38, 7.92], [0.58, 2.06, 0.5], [10.2, 7.31, 3.34], [1.41, 6.31, 7.41], [1.5, 9.28, 6.51], [4.1, 7.97, 6.5], [3.85, 4.09, 2.86], [8.54, 3.92, 6.92], [0.37, 7.52, 10.54], [8.94, 8.35, 9.33], [6.79, 8.18, 1.65], [4.1, 6.17, 8.79], [3.74, 6.07, 4.74], [6.22, 1.9, 8.05], [2.73, 8.73, 8.8], [6.77, 4.06, 2.01], [3.22, 1.81, 0.17]], "Sc": [[2.19, 4.19, 4.03], [2.16, 1.29, 1.96], [1.92, 2.76, 9.64], [7.16, 6.04, 1.53], [8.59, 10.31, 5.7]], "Y": [[7.46, 5.06, 8.24], [3.46, 10.58, 9.99], [2.45, 1.75, 6.71], [10.71, 4.56, 6.76], [2.06, 6.41, 9.76], [5.36, 8.11, 8.52], [4.92, 2.73, 1.24], [9.95, 3.78, 0.39], [0.61, 7.47, 5.68], [3.4, 5.47, 6.85], [5.1, 0.54, 4.39]]}}, "density": {"method": "The volume that VASP's r²SCAN+rVV10 gave after the learned potential's quench.", "known_error": "It was 4% from the measured density (root mean square) in 45 oxide glasses and dense films.", "g_per_cm3": 4.31}, "thermal_conductivity": {"method": "Calculated by the harmonic theory of Allen and Feldman, in r²SCAN+rVV10 without spin, by our plane-wave PAW DFT code. That relaxed the cell's atoms again at its volume, to 0.003 eV/Å, and found its force constants by perturbation theory, at 500 eV and Γ. They were interpolated to 4×4×4 wavevectors, with the long-ranged forces of the Born charges. A mode's diffusivity sums its couplings to the others by the heat flux, and we gave that sum's delta function a Gaussian's standard deviation of 1.2 meV, which is four spacings of the lower half of the modes. The modes have Bose–Einstein statistics, and the structure is frozen at every temperature. Anharmonicity, the long free paths of sound waves, any electrons' heat and a film's interfaces are left out.", "known_error": "It usually reads low, and it failed its check on films. For about 55 bulk oxide glasses at room temperature, it gave a median 0.8 of the measured value, and 0.65 to 1.1 for eight in ten. About a quarter of those were measured as diffusivities, which we multiplied by our own heat capacities. For 19 oxide and nitride films the median was 0.8 too, but that range was 0.5 to 1.6, and it predicted the changes between one laboratory's films no better than assuming none. In–Zn and In–Ga–Zn oxides read 0.45 to 0.75, and no oxide of Hf or Zr could be checked. Other temperatures are nearly unchecked, and the cold values can be much lower still, as Si₃N₄'s was at 100 K.", "at_300_k_w_per_m_k": 0.989, "along_x_y_and_z_at_300_k_w_per_m_k": [0.97, 0.988, 1.01], "by_temperature_w_per_m_k": {"100 K": 0.444, "150 K": 0.652, "200 K": 0.804, "250 K": 0.912, "300 K": 0.989, "400 K": 1.09, "500 K": 1.14, "600 K": 1.17}}, "dielectric_response": {"method": "Perturbation theory in r²SCAN+rVV10 by our DFT code, on a shifted 2×2×2 mesh, with the ions' part from the harmonic modes at Γ. One soft mode can dominate that part in a cell.", "known_error": "These weren't themselves checked against measurements. In 356 oxide cells both constants were a median 2% above those of a method in VASP, whose static constant erred by about 25% against measured oxides. That one was 1.6 to 1.8 times too high for five of nine films with much La or Zr, and only 0.4 to 0.6 of the four highest measured constants, those of Nb₂O₅, SrTa₂O₆, LaLuO₃ and a bismuth borate.", "electronic_dielectric_constant": 3.49, "static_dielectric_constant": 13.7, "mean_born_charges_e": {"Al": 2.71, "La": 4.0, "O": -2.15, "Sc": 3.59, "Y": 3.7}}, "run_times": ["r²SCAN+rVV10 relaxation, perturbation theory with a field and Allen–Feldman sums in our DFT code (100 atoms): 401 s on 16 vCPUs (AMD EPYC)."]}